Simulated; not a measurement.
{"formula": "Ni2ZrAl", "space_group": "Fm-3m", "property": "relaxed structure and ground state", "method": {"name": "optB88-vdW", "program": "VASP 6.6.1", "in_general": "The crystal is relaxed with density functional theory in VASP, a plane-wave PAW code, using optB88-vdW, a nonlocal van der Waals functional, with spin. DFT starts from a learned potential's guess (PET-MAD or PET-OMat) where that lies near the starting structure, and from the starting structure too where the guess goes far. A few collinear magnetic orders are tried wherever a moment survives, and the relaxation keeps the starting symmetry unless such an order lowers it. All this is at 0 K, for perfectly ordered crystals, without zero-point energy, spin–orbit coupling or a Hubbard U. VASP gives the energies, forces and stresses, and our own optimiser moves the atoms and the cell, with the stress corrected for the finite cutoff."}, "structure": {"cell": {"a": 6.119}, "sites": [["Ni", "8c", 0.25, 0.25, 0.25], ["Zr", "4a", 0, 0, 0], ["Al", "4b", 0.5, 0.5, 0.5]], "relaxed_in": "optB88-vdW", "starting_structure": "a calculated one from the Materials Project", "before_relaxation": {"space_group": "Fm-3m", "cell": {"a": 6.08}, "sites": [["Ni", "8c", 0.25, 0.25, 0.25], ["Zr", "4a", 0, 0, 0], ["Al", "4b", 0.5, 0.5, 0.5]]}}, "values": {"volume_Å3_per_atom": 14.32, "density_g_per_cm3": 6.83, "formation_energy_eV_per_atom": -0.633, "band_gap_eV": 0.0, "magnetic_order": "none"}, "notes_on_the_results": {"notes": ["Relaxed Ni₂ZrAl: space group Fm-3m, 4 atoms in the primitive cell, 14.32 Å³ per atom, 6.83 g/cm³", "Neighbours: Ni has 4 Zr at 2.65 Å, 4 Al at 2.65 Å and 6 Ni at 3.06 Å. Zr has 8 Ni at 2.65 Å and 6 Al at 3.06 Å. Al has 8 Ni at 2.65 Å and 6 Zr at 3.06 Å.", "Formation energy: −0.633 eV per atom, from ferromagnetic fcc Ni (space group Fm-3m), hcp Zr (space group P6_3/mmc) and fcc Al (space group Fm-3m).", "Magnetism: no moments. No lower state came from starting with parallel or opposed spins.", "Band gap (optB88-vdW): none, so it is a metal. The density of states at the Fermi level, averaged over about 0.1 eV, is 0.83 per eV per atom."]}, "run_times": {"this_calculation": ["VASP, optB88-vdW single point, 16 runs (light settings): from 25 s (4 atoms, 432 k-points) to 1.9 min (8 atoms, 256 k-points, spin-polarised) on 16 vCPUs, summing to 15 min.", "The learned potential PET-OMat, finite-difference Hessian to precondition DFT's relaxation, 2 runs (4 atoms): 8 to 9 s each on 4 vCPUs (Intel Xeon).", "VASP, optB88-vdW relaxation, 2 runs (4 atoms): 67 s (7×7×7 k-mesh, 3 steps) and 2.6 min (12×12×12 k-mesh, 4 steps) on 16 vCPUs.", "VASP, optB88-vdW single point with band energies (4 atoms, 9×9×9 k-mesh, bands at 72 k-points): 48 s on 16 vCPUs (Intel Xeon).", "Together these used 5.3 vCPU-hours."]}}